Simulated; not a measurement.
{"formula": "Ni8Pt6Al", "space_group": "P-1", "property": "plasma frequency and Fermi velocity", "method": {"name": "r²SCAN", "program": "The DFT code and BoltzTraP2 26.3.1", "known_error": "In our tests on 28 metals, its plasma frequencies missed the measured ones by 13% in the median and were mostly too high, most of all in the magnets Fe and FeSn, at 1.7 and 2.6 times the measured."}, "notes": ["BoltzTraP2 interpolated the bands from 14945 irreducible k-points. The sums over the Fermi surface are at 300 K, without spin–orbit coupling. The plasma frequency is Drude's, unscreened. All electrons are taken to have one mean free path λ, which isn't calculated. Correlations that make electrons heavier are left out.", "These are the figures of the magnetic order that is given, and can change much with that order.", "The remaining notes are on the crystal's structure and ground state.", "r²SCAN can give a metal moments that are too large, or that the real one lacks, and can choose the wrong order."], "structure": {"cell": {"a": 4.588, "b": 6.887, "c": 6.926, "alpha": 95.65, "beta": 108.28, "gamma": 108.82}, "sites": [["Ni", "2i", 0.0603, 0.4679, 0.3316], ["Ni", "2i", 0.2762, 0.8621, 0.3335], ["Ni", "2i", 0.3314, 0.3338, 0.6651], ["Ni", "2i", 0.3932, 0.8012, -0.0006], ["Pt", "2i", 0.1379, 0.9435, 0.6754], ["Pt", "2i", 0.1932, 0.3935, 0.993], ["Pt", "2i", 0.4796, 0.2753, 0.3406], ["Al", "1a", 0, 0, 0]], "relaxed_in": "r²SCAN", "starting_structure": "a calculated one from the Alexandria database"}, "values": {"plasma_frequency_eV": 4.25, "rms_fermi_velocity_1e5_m_per_s": 3.07, "resistivity_times_mean_free_path_1e-16_ohm_m2": 11.4, "lowest_plasma_frequency_eV": 4.17, "highest_plasma_frequency_eV": 4.35, "resistivity_times_mean_free_path_along_best_axis_1e-16_ohm_m2": 10.6, "resistivity_times_mean_free_path_along_worst_axis_1e-16_ohm_m2": 12.4, "spin_polarisation_of_current_percent": 59}, "ground_state": {"method": "r²SCAN", "program": "dft", "energy_above_hull_meV_per_atom": 50, "magnetic_order": "ferromagnetic"}, "notes_on_the_results": {"notes": ["The plasma frequency is 4.35 eV at 5° from the normal to the bc plane, 4.24 at 19° from b and 4.17 at 23° from [011], with a root mean square of 4.25.", "The resistivity times λ is 10.6 × 10⁻¹⁶ Ω m² at 6° from the normal to the bc plane, 11.1 at 18° from [011] and 12.4 at 17° from [1−11], with a harmonic mean of 11.4.", "The mean plasma frequency is 3.79 eV for the majority spin and 1.93 eV for the minority spin, which add in squares. In these sums the two spins have 0.19 and 0.75 states per eV and atom, with root-mean-square velocities of 6.03 and 1.56 × 10⁵ m/s. With one relaxation time, the current's spin polarisation is 59%, in favour of the majority spin."]}, "run_times": {"this_property": ["r²SCAN single point with band energies, 84 runs (15 atoms, 528 k-points, spin-polarised): from 60 s (bands at 305 k-points) to 5.6 min (bands at 160 k-points) on 16 vCPUs, summing to 3.3 h.", "BoltzTraP2, band interpolation and Boltzmann transport, 3 runs (15 atoms, 25 bands): from 12 s (218 irreducible k-points) to 26 s (1,634 irreducible k-points) on 4 vCPUs (AMD EPYC), summing to 53 s.", "BoltzTraP2, band interpolation and Boltzmann transport, 2 runs (15 atoms, 25 bands): 79 s (5,106 irreducible k-points) and 13 min (14,945 irreducible k-points) on 32 vCPUs.", "Together these used 60 vCPU-hours."]}}